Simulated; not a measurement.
{"material": "amorphous Sb₁₅Se₈₅", "nominal_atomic_percent": {"Sb": 15.0, "Se": 85.0}, "how_its_cells_were_made": "A learned potential (a NEP) cooled 6 melts of about 100 atoms (starting temperature 1200 K) at 0.7 K/ps, under 0.3 GPa, and another, PET-MAD, annealed them. VASP, in r²SCAN+rVV10 without spin, then relaxed each glass's atoms and volume at 0 K. The melts were cooled under a load, which was chosen to bring six trial glasses near their measured densities. So fast a quench leaves more disorder than a real glass has, and the composition may really crystallise or unmix.", "cell": "Number 1 of 6. One cell's values scatter about the glass's.", "atoms_in_the_cell": {"Sb": 16, "Se": 88}, "structure": {"method": "A learned potential's quench, last relaxed in r²SCAN+rVV10 by our DFT code.", "cubic_cell_side_angstrom": 14.659, "positions_angstrom": {"Sb": [[2.9, 12.2, 12.06], [5.84, 1.06, 6.35], [10.45, 0.76, 4.58], [7.79, 2.06, 0.82], [11.04, 6.39, 13.24], [3.42, 1.35, 9.88], [4.88, 12.38, 8.48], [14.37, 11.45, 10.35], [12.72, 14.59, 1.59], [9.6, 7.92, 2.99], [13.24, 9.65, 7.21], [3.28, 5.58, 8.33], [14.61, 6.67, 4.05], [1.85, 11.61, 6.29], [5.0, 12.62, 3.99], [1.16, 0.85, 13.04]], "Se": [[9.27, 12.92, 9.73], [1.74, 2.9, 8.46], [5.44, 8.84, 10.5], [2.78, 7.45, 3.54], [6.36, 6.82, 3.88], [7.97, 11.06, 10.39], [14.61, 11.59, 13.81], [5.49, 5.19, 11.19], [2.84, 2.63, 5.53], [8.1, 14.54, 14.04], [11.41, 4.65, 3.4], [13.14, 13.8, 4.07], [3.25, 2.92, 12.22], [7.59, 14.34, 8.83], [9.16, 6.43, 7.98], [11.13, 9.7, 12.16], [13.75, 13.65, 13.14], [3.63, 14.41, 7.32], [10.91, 12.78, 1.08], [8.96, 5.2, 5.96], [7.04, 11.25, 3.16], [5.36, 2.02, 12.79], [13.32, 5.03, 13.28], [6.57, 5.47, 1.92], [2.19, 8.47, 10.55], [6.22, 11.86, 13.82], [6.77, 7.13, 11.43], [13.03, 7.23, 1.32], [11.91, 6.63, 4.6], [9.53, 4.54, 12.27], [0.49, 0.42, 4.29], [4.06, 7.87, 7.09], [2.14, 6.83, 12.24], [1.77, 11.96, 2.47], [1.64, 14.44, 2.32], [14.64, 4.08, 3.74], [14.61, 3.28, 10.01], [10.87, 7.63, 10.98], [8.4, 10.17, 6.83], [14.1, 5.56, 9.78], [14.54, 3.35, 1.49], [0.95, 9.15, 6.23], [11.75, 11.04, 10.36], [8.89, 2.94, 8.81], [13.88, 8.19, 13.95], [2.94, 9.18, 2.13], [0.43, 5.64, 6.47], [4.55, 5.9, 0.75], [10.36, 13.98, 13.77], [4.93, 13.35, 10.92], [5.26, 1.51, 0.44], [10.98, 2.6, 9.85], [3.46, 4.94, 5.78], [6.61, 5.23, 5.61], [13.14, 1.22, 7.2], [10.46, 2.87, 13.63], [2.57, 11.19, 8.8], [2.93, 5.08, 2.17], [1.29, 0.01, 10.55], [8.17, 2.18, 4.54], [9.75, 5.53, 1.89], [5.99, 8.5, 8.21], [11.75, 0.56, 9.01], [4.18, 10.71, 5.52], [11.74, 2.57, 5.93], [8.03, 10.84, 12.75], [10.87, 11.04, 4.2], [2.09, 2.63, 1.29], [5.6, 4.57, 8.91], [4.57, 1.76, 4.19], [8.3, 8.94, 0.93], [7.44, 0.59, 2.93], [1.59, 8.05, 14.17], [10.07, 8.48, 7.43], [4.34, 10.48, 13.47], [13.68, 12.15, 7.9], [14.5, 8.83, 10.2], [7.5, 1.61, 10.17], [6.86, 13.44, 5.63], [13.01, 5.8, 7.7], [2.95, 13.95, 14.0], [13.06, 10.09, 4.67], [6.21, 9.36, 1.94], [12.64, 2.83, 12.74], [11.56, 9.05, 1.62], [10.93, 1.78, 2.25], [14.36, 11.41, 1.49], [10.11, 11.67, 6.36]]}}, "density": {"method": "The volume that VASP's r²SCAN+rVV10 gave after the learned potential's quench.", "known_error": "It was about 4% under the measured density in 32 chalcogenide glasses and films.", "g_per_cm3": 4.69}, "thermal_conductivity": {"method": "Calculated by the harmonic theory of Allen and Feldman, in r²SCAN+rVV10 without spin, by our plane-wave PAW DFT code. That relaxed the cell's atoms again at its volume, to 0.003 eV/Å, and found its force constants by perturbation theory, at 300 eV and Γ. They were interpolated to 4×4×4 wavevectors. The long-ranged forces of the Born charges are left out in this cell, where the filled and empty levels at that k-point, which may be a defect's, lie within 0.5 eV, and the levels there are smeared by 0.05 eV. A mode's diffusivity sums its couplings to the others by the heat flux, and we gave that sum's delta function a Gaussian's standard deviation of 0.31 meV, which is four spacings of the lower half of the modes. The modes have Bose–Einstein statistics, and the structure is frozen at every temperature. Anharmonicity, the long free paths of sound waves, any electrons' heat and a film's interfaces are left out.", "known_error": "It usually reads low, and it failed its check on changes. For about 35 chalcogenide glasses and films at room temperature, it gave a median of about 0.75 of the measured value, and 0.6 to 1.15 for eight in ten. Most bulk selenides read about 0.7, as did Ge₂Sb₂Te₅, the best-measured film, while one laboratory's films and two Te-rich glasses mostly read high. It followed the changes among bulk Ge–Ga–Se glasses, but among like tellurides it did worse than assuming none. Other temperatures are unchecked, and many such glasses soften or crystallise below 600 K.", "cautions": ["Some of these results are doubtful; see the notes after them."], "at_300_k_w_per_m_k": 0.144, "along_x_y_and_z_at_300_k_w_per_m_k": [0.163, 0.125, 0.142], "by_temperature_w_per_m_k": {"100 K": 0.134, "150 K": 0.139, "200 K": 0.142, "250 K": 0.143, "300 K": 0.144, "400 K": 0.144, "500 K": 0.144, "600 K": 0.145}, "notes_on_the_results": {"cautions": ["In this cell, some interpolated modes away from Γ are imaginary, and are left out."]}}, "run_times": ["r²SCAN+rVV10 relaxation, perturbation theory and Allen–Feldman sums in our DFT code (104 atoms): 1,151 s on 16 vCPUs (AMD EPYC)."]}